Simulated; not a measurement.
{"formula": "Ag6AuSb", "space_group": "P4/mmm", "property": "relaxed structure and formation energy", "method": {"name": "r²SCAN", "program": "dft", "known_error": "On alloys and other crystals with few anions or none in our tests, it missed measured formation enthalpies by 0.05 eV per atom and volumes by 1.5% on average. Its competing phases and elements may have used any of our builds. Put on one zero, their energies agreed within 0.13 meV per atom in nine of ten, but about one magnetic run in fifty ended in another state."}, "notes": ["A learned potential took the relaxation's first steps, and DFT finished it. No distortion of lower symmetry was looked for, except any that an order of spins or orbitals brings, so the crystal may be unstable against one.", "The values with spin–orbit coupling rest on a further run, with no atom moved. All the others leave it out.", "The hull is built from a list of measured and predicted phases of these elements, in the same method. Most of those were relaxed by a learned potential and then loosely by DFT, which in a few left the potential's cell as it was.", "In our tests the cohesive energies of 22 transition metals missed by 0.4 eV per atom on average, and a compound carries its elements' errors in proportion.", "The states at the Fermi level are averaged over about 0.1 eV.", "A label such as Ag1 counts that element's sites, in the structure's order.", "The formation energy is relative to fcc Ag, fcc Au and rhombohedral Sb.", "Our list of phases has no other structure of this formula, so none was compared."], "structure": {"cell": {"a": 5.863, "c": 4.263}, "sites": [["Ag", "2e", 0, 0.5, 0.5], ["Ag", "4j", 0.2433, 0.2433, 0], ["Au", "1b", 0, 0, 0.5], ["Sb", "1d", 0.5, 0.5, 0.5]], "relaxed_in": "r²SCAN", "before_relaxation": {"source": "a calculated one from the Alexandria database", "space_group": "P4/mmm", "cell": {"a": 5.982, "c": 4.221}, "sites": [["Ag", "2e", 0, 0.5, 0.5], ["Ag", "4j", 0.2435, 0.2435, 0], ["Au", "1b", 0, 0, 0.5], ["Sb", "1d", 0.5, 0.5, 0.5]]}}, "values": {"formation_energy_eV_per_atom": 0.013, "energy_above_hull_meV_per_atom": 45, "cohesive_energy_eV_per_atom": 2.89, "band_gap_eV": 0.0, "states_at_fermi_level_per_eV_per_atom": 0.29, "unenhanced_sommerfeld_coefficient_mJ_per_K2_per_mol_of_atoms": 0.69, "density_g_per_cm3": 10.95, "volume_Å3_per_atom": 18.31, "magnetic_order": "none", "formation_energy_with_spin_orbit_eV_per_atom": 0.016, "band_gap_with_spin_orbit_eV": 0.0, "states_at_fermi_level_with_spin_orbit_per_eV_per_atom": 0.29, "dimensions_of_bonding": 3, "is_polar": false, "nearest_neighbours_Å": {"Ag–Ag": 2.85, "Ag–Au": 2.93, "Ag–Sb": 2.93}, "neighbours": {"Ag1": "2 Au at 2.93 Å, 2 Sb at 2.93 Å and 8 Ag at 2.97 Å [cuboctahedron]", "Ag2": "8 Ag (2 at 2.85, 4 at 2.97 and 2 at 3.01 Å), 2 Au at 2.93 Å and 2 Sb at 3.01 Å [cuboctahedron]", "Au": "12 Ag at 2.93 Å [cuboctahedron]", "Sb": "12 Ag (4 at 2.93 and 8 at 3.01 Å) [cuboctahedron]"}, "lowest_mixture_of_other_formulas": [{"formula": "Ag8Au", "space_group": "I4/mmm", "share_of_atoms": 0.675, "formation_energy_eV_per_atom": -0.03, "structure_is_from": "Alexandria"}, {"formula": "Ag3Au", "space_group": "Pm-3m", "share_of_atoms": 0.2, "formation_energy_eV_per_atom": -0.059, "structure_is_from": "the Materials Project"}, {"formula": "Sb", "share_of_atoms": 0.125}], "energy_above_that_mixture_meV_per_atom": 45}, "notes_on_the_results": {"notes": ["The relaxed crystal is itself among the listed phases, one from Alexandria.", "No lower state came from starting with parallel or opposed spins."]}, "run_times": {"relaxation_and_ground_state": ["The learned potential PET-MAD, first guess at the structure, which DFT may not use (8 atoms): 10 s on 4 vCPUs (AMD EPYC).", "r²SCAN single point, 11 runs: from 8 s (8 atoms, 216 k-points, light settings) to 27 s (16 atoms, 108 k-points, spin-polarised, light settings) on 4 vCPUs (AMD EPYC), summing to 2.8 min.", "r²SCAN single point (16 atoms, 128 k-points, spin-polarised, light settings): 20 s on 16 vCPUs (AMD EPYC).", "r²SCAN relaxation (8 atoms, 250 k-points, 5 steps): 16 s on 4 vCPUs (AMD EPYC).", "r²SCAN single point with band energies (8 atoms, 300 k-points, bands at 163 k-points): 17 s on 4 vCPUs (AMD EPYC).", "r²SCAN single point with density of states (8 atoms, 175 k-points, 1,400-point k-mesh for the density of states): 14 s on 4 vCPUs (AMD EPYC).", "r²SCAN+SOC single point with density of states (8 atoms, 175 k-points, 1,400-point k-mesh for the density of states): 26 s on 16 vCPUs (AMD EPYC).", "Together these used 27 vCPU-minutes."]}}